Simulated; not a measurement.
{"formula": "Sr4Se3S", "space_group": "P4/mmm", "property": "relaxed structure and formation energy", "method": {"name": "r²SCAN+rVV10", "program": "dft"}, "notes": ["A learned potential took the relaxation's first steps, and DFT finished it. No distortion of lower symmetry was looked for, except any that an order of spins or orbitals brings, so the crystal may be unstable against one.", "The hull is built from a list of measured and predicted phases of these elements, in the same method. Most of those were relaxed by a learned potential and then loosely by DFT, which in a few left the potential's cell as it was.", "A label such as Sr1 counts that element's sites, in the structure's order.", "The formation energy is relative to fcc Sr (ferromagnetic in r²SCAN+rVV10, unlike the real metal; the moments lower that metal by about 8 meV per Sr atom), trigonal Se and orthorhombic S₈.", "The gap in r²SCAN+rVV10 is typically 20 to 30% too narrow, by our tests."], "caution": "Some of these results are doubtful; see the notes after them.", "structure": {"cell": {"a": 4.377, "c": 12.371}, "sites": [["Sr", "1a", 0, 0, 0], ["Sr", "1b", 0, 0, 0.5], ["Sr", "2h", 0.5, 0.5, 0.2549], ["Se", "1c", 0.5, 0.5, 0], ["Se", "2g", 0, 0, 0.2516], ["S", "1d", 0.5, 0.5, 0.5]], "relaxed_in": "r²SCAN+rVV10", "before_relaxation": {"source": "a calculated one from the Open Quantum Materials Database", "space_group": "P4/mmm", "cell": {"a": 4.413, "c": 12.469}, "sites": [["Sr", "1a", 0, 0, 0], ["Sr", "1b", 0, 0, 0.5], ["Sr", "2h", 0.5, 0.5, 0.2552], ["Se", "1c", 0.5, 0.5, 0], ["Se", "2g", 0, 0, 0.2519], ["S", "1d", 0.5, 0.5, 0.5]]}}, "values": {"formation_energy_eV_per_atom": -2.405, "energy_above_hull_meV_per_atom": 8, "cohesive_energy_eV_per_atom": 4.77, "band_gap_eV": 2.61, "gap_is_direct": true, "least_direct_gap_eV": 2.61, "density_g_per_cm3": 4.34, "volume_Å3_per_atom": 29.62, "magnetic_order": "none", "dimensions_of_bonding": 3, "is_polar": false, "nearest_neighbours_Å": {"Sr–S": 3.03, "Sr–Se": 3.07}, "neighbours": {"Sr1": "6 Se (4 at 3.09 and 2 at 3.11 Å) [SrSe₆ octahedron]", "Sr2": "2 Se at 3.07 Å and 4 S at 3.09 Å [SrSe₂S₄ octahedron]", "Sr3": "1 S at 3.03 Å and 5 Se (4 at 3.09 and 1 at 3.15 Å) [SrSSe₅ octahedron]", "Se1": "6 Sr (4 at 3.09 and 2 at 3.15 Å)", "Se2": "6 Sr (1 at 3.07, 4 at 3.09 and 1 at 3.11 Å)", "S": "6 Sr (2 at 3.03 and 4 at 3.09 Å)"}, "lowest_mixture_of_other_formulas": [{"formula": "SrSe", "space_group": "Fm-3m", "share_of_atoms": 0.75, "formation_energy_eV_per_atom": -2.388, "structure_is_from": "the Materials Project"}, {"formula": "SrS", "space_group": "Fm-3m", "share_of_atoms": 0.25, "formation_energy_eV_per_atom": -2.489, "structure_is_from": "the Materials Project"}], "energy_above_that_mixture_meV_per_atom": 8}, "notes_on_the_results": {"notes": ["Through its 6 Se, Sr1 shares edges with 12 Sr, and corners with 6 Sr (Sr–Se–Sr 180°). Through its 2 Se and 4 S, Sr2 shares edges with 12 Sr, and corners with 6 Sr (Sr–Se/S–Sr 180°). Through its 5 Se and 1 S, Sr3 shares edges with 12 Sr, and corners with 6 Sr (Sr–S/Se–Sr 178 to 180°).", "Another structure of this formula, one from the Materials Project in space group R-3m, lies 4 meV per atom below the crystal, which counts as a tie, and has nearly the same volume.", "No moments survive from a start with parallel spins.", "The band gap is direct, at Γ."], "on_the_method": {"known_error": "On compounds with a large volume per atom in our tests, it missed measured formation enthalpies by 0.06 eV per atom and volumes by 1.7% on average. Its competing phases and elements may have used any of our builds. Put on one zero, their energies agreed within 0.13 meV per atom in nine of ten, but about one magnetic run in fifty ended in another state."}}, "run_times": {"relaxation_and_ground_state": ["The learned potential PET-MAD, first guess at the structure, which DFT may not use (8 atoms): 13 s on 4 vCPUs (AMD EPYC).", "r²SCAN+rVV10 single point, 2 runs (8 atoms): 12 s (36 k-points, spin-polarised) and 15 s (144 k-points) on 4 vCPUs (Intel Xeon).", "r²SCAN+rVV10 relaxation (8 atoms, 36 k-points, 4 steps): 26 s on 4 vCPUs (Intel Xeon).", "r²SCAN+rVV10 single point with band energies, 2 runs (8 atoms, 36 k-points): 14 s (bands at 40 k-points) and 18 s (bands at 8 k-points) on 4 vCPUs (Intel Xeon).", "Together these used 6.5 vCPU-minutes."]}}